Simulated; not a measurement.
{"series": "O adatoms on free-standing monolayers", "what_changes": "the monolayer", "about": "These values are gathered from the members' own records, and the series may have further members that aren't given here. A pair of members is compared in the methods that have both. The methods disagree on it if two put it in opposite orders, each by more than any stated margin, and it's otherwise too close to tell if one is within that margin. Signs are counted likewise. A percentage is null where the mean size is within the margin. Agreement between methods doesn't show that they're right.", "quantities": [{"quantity": "barrier for hopping, in the easiest direction, in eV", "methods_and_checks": ["Plane-wave PAW in the DFT code. Sites and paths were searched on a learned potential that was corrected to each member's first method, and were converged in every semilocal one, while any hybrid's values are single points. A barrier for hopping is the highest saddle on the lowest route that was found from the adatom's lowest site to a copy of it, less that site's energy. On flat faces, mostly of metals, r²SCAN+rVV10's barriers have a median error of 26% against 87 measurements, which misses our mark of 20%. Only 9 of them weren't on metals."], "members": [{"member": "graphene", "r²SCAN+rVV10": 0.826, "rev-vdW-DF2": 0.708, "PBEsol": 0.901}, {"member": "monolayer 1T-PtSe₂", "r²SCAN+rVV10": 1.283, "rev-vdW-DF2": 1.112, "PBEsol": 1.17, "HSE06": 1.364}, {"member": "monolayer 1T-PtS₂", "r²SCAN+rVV10": 2.482, "rev-vdW-DF2": 2.27, "PBEsol": 2.291, "HSE06": 2.542}, {"member": "monolayer MoSe₂", "rev-vdW-DF2": 1.795, "PBEsol": 1.783}, {"member": "monolayer MoTe₂", "r²SCAN+rVV10": 0.954, "rev-vdW-DF2": 0.846, "PBEsol": 0.801, "HSE06": 1.05}, {"member": "monolayer WSe₂", "note": "Its own record lists a doubt.", "r²SCAN+rVV10": 2.374, "rev-vdW-DF2": 2.169, "PBEsol": 2.153, "HSE06": 2.486}], "agreement": {"margin": 0.02, "all methods": {"on_each_member's_sign": {"agree": 6, "disagree": 0}, "on_each_pair's_order": {"agree": 14, "disagree": 1}}, "PBEsol against rev-vdW-DF2": {"on_each_member's_sign": {"agree": 6, "disagree": 0}, "on_each_pair's_order": {"agree": 14, "disagree": 1}, "mean_difference": 0.0332, "mean_absolute_difference_as_percent_of_the_mean_size": 3.9, "mean_absolute_difference_in_changes_between_members_as_percent_of_their_mean_size": 11.6}, "r²SCAN+rVV10 against rev-vdW-DF2": {"on_each_member's_sign": {"agree": 5, "disagree": 0}, "on_each_pair's_order": {"agree": 10, "disagree": 0}, "mean_difference": 0.163, "mean_absolute_difference_as_percent_of_the_mean_size": 11.5, "mean_absolute_difference_in_changes_between_members_as_percent_of_their_mean_size": 6.6}, "HSE06 against rev-vdW-DF2": {"on_each_member's_sign": {"agree": 4, "disagree": 0}, "on_each_pair's_order": {"agree": 6, "disagree": 0}, "mean_difference": 0.261, "mean_absolute_difference_as_percent_of_the_mean_size": 16.3, "mean_absolute_difference_in_changes_between_members_as_percent_of_their_mean_size": 6.7}}}, {"quantity": "adsorption energy, in eV", "methods_and_checks": ["Plane-wave PAW in the DFT code. Sites and paths were searched on a learned potential that was corrected to each member's first method, and were converged in every semilocal one, while any hybrid's values are single points. An adsorption energy is from the clean slab and the free atom, and is negative where the atom binds. Against 26 measured adsorption energies of metal atoms, nearly all on metals, r²SCAN+rVV10's median error is 26% (0.53 eV; always guessing the measured median gives 15%), and it binds too strongly in 21. That misses our mark of 10%."], "members": [{"member": "graphene", "r²SCAN+rVV10": -1.766, "rev-vdW-DF2": -2.152, "PBEsol": -2.579}, {"member": "monolayer 1T-HfSe₂", "note": "Its own record lists a doubt, and the adatom is only metastable on the surface. A rearranged structure has an adsorption energy of -4.67 eV in r²SCAN+rVV10.", "r²SCAN+rVV10": -3.362, "rev-vdW-DF2": -4.191, "PBEsol": -4.516, "HSE06+D3(BJ)": -2.658}, {"member": "monolayer 1T-HfS₂", "note": "Its own record lists a doubt, and the adatom is only metastable on the surface.", "r²SCAN+rVV10": -3.718, "rev-vdW-DF2": -4.093, "PBEsol": -4.402, "HSE06+D3(BJ)": -3.511}, {"member": "monolayer 1T-PtSe₂", "r²SCAN+rVV10": -2.863, "rev-vdW-DF2": -3.218, "PBEsol": -3.566, "HSE06+D3(BJ)": -2.631}, {"member": "monolayer 1T-PtS₂", "r²SCAN+rVV10": -3.775, "rev-vdW-DF2": -4.04, "PBEsol": -4.435, "HSE06+D3(BJ)": -3.543}, {"member": "monolayer 1T-SnS₂", "r²SCAN+rVV10": -3.522, "rev-vdW-DF2": -3.9, "PBEsol": -4.207, "HSE06+D3(BJ)": -3.337}, {"member": "monolayer 1T-ZrS₂", "note": "Its own record lists a doubt, and the adatom is only metastable on the surface. A rearranged structure has an adsorption energy of -3.97 eV in r²SCAN+rVV10.", "r²SCAN+rVV10": -3.375, "rev-vdW-DF2": -3.737, "PBEsol": -4.086, "HSE06+D3(BJ)": -3.216}, {"member": "monolayer MoSe₂", "r²SCAN+rVV10": -2.737, "rev-vdW-DF2": -3.125, "PBEsol": -3.201, "HSE06+D3(BJ)": -2.28}, {"member": "monolayer MoS₂", "r²SCAN+rVV10": -3.399, "rev-vdW-DF2": -3.649, "PBEsol": -4.026, "HSE06+D3(BJ)": -3.211}, {"member": "monolayer MoTe₂", "r²SCAN+rVV10": -2.74, "rev-vdW-DF2": -3.055, "PBEsol": -3.342, "HSE06+D3(BJ)": -2.522}, {"member": "monolayer WSe₂", "note": "Its own record lists a doubt.", "r²SCAN+rVV10": -3.16, "rev-vdW-DF2": -3.528, "PBEsol": -3.6, "HSE06+D3(BJ)": -2.728}, {"member": "monolayer WS₂", "r²SCAN+rVV10": -3.251, "rev-vdW-DF2": -3.503, "PBEsol": -3.878, "HSE06+D3(BJ)": -3.058}], "agreement": {"margin": 0.02, "all methods": {"on_each_member's_sign": {"agree": 12, "disagree": 0}, "on_each_pair's_order": {"agree": 55, "disagree": 11}}, "rev-vdW-DF2 against r²SCAN+rVV10": {"on_each_member's_sign": {"agree": 12, "disagree": 0}, "on_each_pair's_order": {"agree": 57, "disagree": 7, "too_close_to_tell": 2}, "mean_difference": -0.377, "mean_absolute_difference_as_percent_of_the_mean_size": 12.0, "mean_absolute_difference_in_changes_between_members_as_percent_of_their_mean_size": 22.1}, "PBEsol against r²SCAN+rVV10": {"on_each_member's_sign": {"agree": 12, "disagree": 0}, "on_each_pair's_order": {"agree": 59, "disagree": 5, "too_close_to_tell": 2}, "mean_difference": -0.681, "mean_absolute_difference_as_percent_of_the_mean_size": 21.7, "mean_absolute_difference_in_changes_between_members_as_percent_of_their_mean_size": 31.0}, "HSE06+D3(BJ) against r²SCAN+rVV10": {"on_each_member's_sign": {"agree": 11, "disagree": 0}, "on_each_pair's_order": {"agree": 50, "disagree": 2, "too_close_to_tell": 3}, "mean_difference": 0.292, "mean_absolute_difference_as_percent_of_the_mean_size": 8.9, "mean_absolute_difference_in_changes_between_members_as_percent_of_their_mean_size": 39.8}}}]}